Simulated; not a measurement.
{"formula": "InGa", "space_group": "C2/m", "property": "relaxed structure and formation energy", "method": {"name": "r²SCAN", "program": "dft", "known_error": "On alloys and other crystals with few anions or none in our tests, it missed measured formation enthalpies by 0.05 eV per atom and volumes by 1.5% on average. Its competing phases and elements may have used any of our builds. Put on one zero, their energies agreed within 0.13 meV per atom in nine of ten, but about one magnetic run in fifty ended in another state."}, "notes": ["A learned potential took the relaxation's first steps, and DFT finished it. No distortion of lower symmetry was looked for, except any that an order of spins or orbitals brings, so the crystal may be unstable against one.", "The hull is built from a list of measured and predicted phases of these elements, in the same method. Most of those were relaxed by a learned potential and then loosely by DFT, which in a few left the potential's cell as it was.", "The states at the Fermi level are averaged over about 0.1 eV.", "The formation energy is relative to tetragonal In and α-Ga."], "caution": "Some of these results are doubtful; see the notes after them.", "structure": {"cell": {"a": 6.483, "b": 9.31, "c": 3.02, "beta": 96.77}, "sites": [["In", "4g", 0, 0.2006, 0], ["Ga", "4i", 0.3302, 0, 0.2166]], "relaxed_in": "r²SCAN", "before_relaxation": {"source": "a calculated one from the Alexandria database", "space_group": "C2/m", "cell": {"a": 6.469, "b": 8.413, "c": 3.417, "beta": 97.38}, "sites": [["In", "4g", 0, 0.216, 0], ["Ga", "4i", 0.2903, 0, 0.5411]]}}, "values": {"formation_energy_eV_per_atom": 0.063, "energy_above_hull_meV_per_atom": 73, "cohesive_energy_eV_per_atom": 2.56, "band_gap_eV": 0.0, "states_at_fermi_level_per_eV_per_atom": 0.4, "unenhanced_sommerfeld_coefficient_mJ_per_K2_per_mol_of_atoms": 0.94, "density_g_per_cm3": 6.77, "volume_Å3_per_atom": 22.62, "magnetic_order": "none", "dimensions_of_bonding": 3, "is_polar": false, "nearest_neighbours_Å": {"Ga–Ga": 2.62, "In–Ga": 2.86}, "neighbours": {"In": "4 Ga (2 at 2.86 and 2 at 3.09 Å) and 4 In (2 at 3.02 and 2 at 3.37 Å)", "Ga": "4 Ga (1 at 2.62, 1 at 2.69 and 2 at 3.02 Å) and 4 In (2 at 2.86 and 2 at 3.09 Å)"}, "lowest_mixture_of_other_formulas": [{"formula": "In", "space_group": "Cmce", "share_of_atoms": 0.5, "formation_energy_eV_per_atom": -0.019, "lies_below_the_elements_reference": true, "structure_is_by_analogy": true}, {"formula": "Ga", "share_of_atoms": 0.5}], "energy_above_that_mixture_meV_per_atom": 73}, "notes_on_the_results": {"notes": ["The crystal's relaxation moved far from the starting structure.", "Another structure of this formula, one from Alexandria in space group P2_1/m, lies 2 meV per atom below the crystal, which counts as a tie, and has nearly the same volume.", "No moments survive from a start with parallel spins."]}, "run_times": {"relaxation_and_ground_state": ["The learned potential PET-MAD, first guess at the structure, which DFT may not use (4 atoms): 12 s on 4 vCPUs (AMD EPYC).", "r²SCAN single point, 3 runs (4 atoms): from 9 s (384 k-points, light settings) to 15 s (384 k-points, spin-polarised, light settings) on 4 vCPUs (Intel Xeon), summing to 37 s.", "r²SCAN relaxation, 4 runs (4 atoms): from 9 s (432 k-points, 14 steps) to 90 s (2,662 k-points, 9 steps) on 16 vCPUs, summing to 2.0 min.", "r²SCAN single point with band energies (4 atoms, 504 k-points, bands at 667 k-points): 14 s on 16 vCPUs (Intel Xeon).", "Together these used 40 vCPU-minutes."]}}